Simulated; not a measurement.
{"title": "On bare amorphous HfO₂, CF₄ hands one F to one Hf atom, while the rest of it bonds to an O atom", "sort": "barrier of a ligand's transfer to an oxide", "process": "A model of a step in thermal atomic layer etching. Materials and reagents are varied systematically, so this pair needn't be a known or workable etch.", "equation": "O* + CF₄ → O–CF₃* + F*", "notation": "A star marks what is bound to the surface. Each gas is the one written molecule, though some would condense or form dimers, as those of Al and Ga do strongly.", "surface": "bare amorphous HfO₂. The reacting atom is one of the top Hf atoms, chosen for its low coordination. It starts with 5 O as neighbours. Only paths that hand the ligand to that atom were searched.", "series": [{"series": "On oxides, CF₄ hands one F to a metal atom, while the rest of it bonds to an O atom", "what_changes": "the surface", "here": "bare amorphous HfO₂"}, {"series": "On bare amorphous HfO₂, a reagent hands one F to one Hf atom, while the rest of it bonds to an O atom", "what_changes": "the reagent", "here": "CF₄"}, {"series": "On bare amorphous HfO₂, MF₄ hands one F to one Hf atom, while the rest of it bonds to an O atom", "what_changes": "the central atom M", "here": "C"}], "method": {"slab": "The slab was cut from a glass that the learned potential PET-MAD-S 1.6 quenched from the melt, and that r²SCAN+rVV10 relaxed to zero stress. Its lower part is held, and carries three split water molecules. That potential placed the water, and annealed the slab, and r²SCAN+rVV10 then chose among several forms. For this record DFT relaxed all but the 49 held atoms of the slab's 93 (Hf₂₈H₆O₅₉), in a periodic cell of 11.05 by 10.82 Å at 92° (1.19 nm²) that is 27.5 Å high.", "dft": "Plane-wave PAW DFT, with a cutoff of 570 eV (around which the plane waves fade out), the Γ point alone, Gaussian smearing of 0.02 eV and a dipole correction. Each gas is one molecule in a box, at the same cutoff. Structures were converged on r²SCAN+rVV10's own forces, to 0.03 eV/Å unless a doubt says otherwise, by our optimiser, in which a learned potential only chooses the next point. Each energy is then a single point with a search for lower electronic states, magnetic ones included. The values in HSE06-D3(BJ), rev-vdW-DF2, RPBE and ωB97M-V are such single points on r²SCAN+rVV10's structures, and not those methods' own minima or saddles. RPBE has no dispersion term, so can put a state that dispersion binds, as it does a large adsorbed molecule, far too high.", "search": "Paths were searched with the potential PET-MAD (PET-MAD-S 1.6, learned from r²SCAN without spin), with D3(BJ) added. From 32 choices of reacting atoms it relaxed 216 poses with the bonds half made, tried to climb from 29 of them to saddles, and drove the bonds from 20 other starts, and found 17 paths, repeats included. The choices were of these sorts: C goes to a bridging O of the same Hf atom; C goes to a bridging O that isn't bonded to that Hf atom. 3 of the lowest paths were then tried in DFT. The record gives one that runs downhill from the gas if there is one, and otherwise the lowest, preferring those without side reactions. Each saddle has a negative curvature in DFT, and was followed down on both sides. A lower path, or another reaction altogether, may exist. Any barrier between the gas and the path's start wasn't searched for in DFT.", "zero_point_terms": "They are harmonic, from the vibrations of 13 atoms at and around the reacting bonds, with all the others held.", "warnings": "The optimiser's points go through the program's interface for dynamics, which can warn of a trajectory's energy whenever the search jumps to an unrelated structure. A real change of electronic state at a given structure shows against its single point, and is then listed as a doubt."}, "known_errors": ["This sort of step hasn't been checked against measurements on surfaces.", "A search with twice the effort and another seed led DFT to a highest saddle or a product over 0.1 eV lower in 8 of 28 repeated cases (by up to 1.19 eV), and to another sort of outcome in 3. On bare oxides alone, it found a lower one in 4 of 7. A finer k-mesh changed 14 cases' energies by 0.003 eV on average (0.4% of their mean size), and by at most 0.01.", "Molecules and crystals passed our check of the changes between like cases, against measured or tabulated enthalpies, which include the vibrations that these energies lack. r²SCAN+rVV10's mean errors, with their shares of the enthalpies' mean size, were 0.17 eV (5%) for 19 sublimations of halides, 0.10 eV (9%) for 13 gaseous dimers and adducts, 0.31 eV (33%) for 9 gas reactions that each exchange two to four F for Cl (half of it from InF₃ alone) and 0.33 eV (35%) for 4 reactions that form gaseous acetylacetonates. In the first two groups its values mostly lie above the enthalpies. On r²SCAN+rVV10's structures the four shares were 4, 8, 50 and 52% in HSE06-D3(BJ); 11, 10, 39 and 46% in rev-vdW-DF2; 43, 42, 41 and 53% in RPBE; 4, 5, 35 and 24% in ωB97M-V.", "Energies are electronic ones, extrapolated to no smearing, with no zero-point, thermal or entropy terms and no spin–orbit coupling. They hold for this slab and coverage, and the slab's size wasn't varied for this case.", "Products in which the halogen has also taken the site of one of the surface's O weren't sought, so the series leave out the few that turned up. "], "doubts": ["This is one patch of 1.2 nm² of one glass, whose sites differ from each other and from other patches'.", "Some of these results are doubtful; see the notes after them."], "reacting_bonds": {"site_and_mechanism": "C goes to a bridging O of the same Hf atom", "bonds_to_form": ["F97–Hf84", "C94–O83"], "bonds_to_break": ["C94–F97"], "bonds_free_to_break_or_stay": ["O83–Hf84"]}, "outcome": "One saddle was found on the path.", "values": [{"quantity": "barrier", "definition": "The energy of the saddle less that of the adsorbed complex. The path itself starts 0.04 eV above the latter, and no barrier between those two was calculated.", "eV": {"r²SCAN+rVV10": 1.66, "HSE06-D3(BJ)": 1.92, "rev-vdW-DF2": 1.51, "RPBE": 1.63, "ωB97M-V": 1.87}, "agreement": "The slab's 4 methods with dispersion span 0.41 eV, or 25% of r²SCAN+rVV10's value.", "zero_point_term_to_add_eV": {"r²SCAN+rVV10": -0.03}}, {"quantity": "saddle's energy from the gas", "definition": "The energy of the saddle less that of the reactants apart. It's negative where the saddle lies below the gas's level.", "eV": {"r²SCAN+rVV10": 1.16, "HSE06-D3(BJ)": 1.58, "rev-vdW-DF2": 1.21, "RPBE": 1.9, "ωB97M-V": 1.39}, "agreement": "The slab's 4 methods with dispersion agree on the sign, and span 0.42 eV, or 36% of r²SCAN+rVV10's value. RPBE, without dispersion, has the same sign as r²SCAN+rVV10.", "zero_point_term_to_add_eV": {"r²SCAN+rVV10": -0.01}}, {"quantity": "reverse barrier", "definition": "The energy of the saddle less that of the path's end.", "eV": {"r²SCAN+rVV10": 3.34, "HSE06-D3(BJ)": 3.6, "rev-vdW-DF2": 3.07, "RPBE": 2.92, "ωB97M-V": 3.54}, "agreement": "The slab's 4 methods with dispersion span 0.53 eV, or 16% of r²SCAN+rVV10's value.", "zero_point_term_to_add_eV": {"r²SCAN+rVV10": -0.04}}, {"quantity": "largest rise", "definition": "Each method's own largest rise from one state to a later one, between the reactants and the products, among the states that it calculated. In r²SCAN+rVV10 it's from the adsorbed complex to the saddle.", "eV": {"r²SCAN+rVV10": 1.66, "HSE06-D3(BJ)": 1.92, "rev-vdW-DF2": 1.51, "RPBE": 1.9, "ωB97M-V": 1.87}, "agreement": "The slab's 4 methods with dispersion span 0.41 eV, or 25% of r²SCAN+rVV10's value.", "zero_point_term_to_add_eV": {"r²SCAN+rVV10": -0.03}}, {"quantity": "adsorption energy", "definition": "The energy of the adsorbed complex less that of the reactants apart. It's negative where the gas binds, before it reacts. Only places near the reacting sites were searched.", "eV": {"r²SCAN+rVV10": -0.5, "HSE06-D3(BJ)": -0.34, "rev-vdW-DF2": -0.3, "RPBE": 0.27, "ωB97M-V": -0.48}, "agreement": "The slab's 4 methods with dispersion agree on the sign, and span 0.20 eV, or 40% of r²SCAN+rVV10's value. RPBE, without dispersion, has the opposite sign to r²SCAN+rVV10.", "zero_point_term_to_add_eV": {"r²SCAN+rVV10": 0.02}}, {"quantity": "reaction energy", "definition": "The energy of the path's end less that of the reactants apart. It's negative where the step releases energy. The product is the minimum in which this path ends, and may not be the lowest.", "eV": {"r²SCAN+rVV10": -2.18, "HSE06-D3(BJ)": -2.02, "rev-vdW-DF2": -1.86, "RPBE": -1.02, "ωB97M-V": -2.15}, "agreement": "The slab's 4 methods with dispersion agree on the sign, and span 0.32 eV, or 15% of r²SCAN+rVV10's value. RPBE, without dispersion, has the same sign as r²SCAN+rVV10.", "zero_point_term_to_add_eV": {"r²SCAN+rVV10": 0.03}}, {"quantity": "reaction energy to the lowest product found", "definition": "The same equation's energy, to the lowest product of a separate search over sites and conformers, which a learned potential proposed and DFT relaxed. No path to that product was calculated. This case's series take this value. Its route or site: C goes to a bridging O that isn't bonded to that Hf atom. In it O82 is bonded to C94, Hf64 and Hf74; Hf84 is bonded to F98, O68, O81, O83, O78 and O54; C94 is bonded to F96, O82, F97 and F95; F98 is bonded to Hf84.", "eV": {"r²SCAN+rVV10": -2.98, "HSE06-D3(BJ)": -2.88, "rev-vdW-DF2": -2.66, "RPBE": -1.9, "ωB97M-V": -3.03}, "agreement": "The slab's 4 methods with dispersion agree on the sign, and span 0.37 eV, or 12% of r²SCAN+rVV10's value. RPBE, without dispersion, has the same sign as r²SCAN+rVV10."}], "rate_constants": {"about": "log₁₀ of rates in s⁻¹ over one saddle at one site, by harmonic transition-state theory. Each takes its method's energies, and r²SCAN+rVV10's quantum vibrations of the atoms that the zero-point terms cover, with those under 50 cm⁻¹ raised to that. The spread is that of the methods with dispersion. It isn't the whole error, since tunnelling, other paths, anharmonic motion and the other atoms' entropy are left out. None is given where a barrier is too low for the theory, or from a molecule that the method binds by under 3kT. They haven't been checked against measurements, and aren't rates of growth or etching.", "tables": [{"of": "From the gas over the saddle. It's for a free site and an ideal gas at 1 Torr, and holds while adsorbed molecules mostly desorb again. None is given where they would mostly fill the site.", "rates": [{"celsius": 150, "log10_per_second": {"r²SCAN+rVV10": -12.3, "HSE06-D3(BJ)": -17.3, "rev-vdW-DF2": -12.9, "RPBE": -21.1, "ωB97M-V": -15.0}, "spread_in_decades": 5.0}, {"celsius": 250, "log10_per_second": {"r²SCAN+rVV10": -9.5, "HSE06-D3(BJ)": -13.6, "rev-vdW-DF2": -10.0, "RPBE": -16.6, "ωB97M-V": -11.7}, "spread_in_decades": 4.1}, {"celsius": 350, "log10_per_second": {"r²SCAN+rVV10": -7.6, "HSE06-D3(BJ)": -11.0, "rev-vdW-DF2": -8.0, "RPBE": -13.6, "ωB97M-V": -9.5}, "spread_in_decades": 3.4}]}, {"of": "From the adsorbed complex over the saddle. The molecule can desorb instead, so this doesn't rank gases by how readily they react.", "rates": [{"celsius": 150, "log10_per_second": {"r²SCAN+rVV10": -7.3, "HSE06-D3(BJ)": -10.5, "rev-vdW-DF2": -5.6, "RPBE": null, "ωB97M-V": -9.8}, "spread_in_decades": 4.9}, {"celsius": 250, "log10_per_second": {"r²SCAN+rVV10": -3.6, "HSE06-D3(BJ)": -6.2, "rev-vdW-DF2": -2.2, "RPBE": null, "ωB97M-V": -5.6}, "spread_in_decades": 4.0}, {"celsius": 350, "log10_per_second": {"r²SCAN+rVV10": -1.0, "HSE06-D3(BJ)": -3.2, "rev-vdW-DF2": 0.1, "RPBE": null, "ωB97M-V": -2.7}, "spread_in_decades": 3.3}]}, {"of": "Backwards from the path's end over the saddle.", "rates": [{"celsius": 150, "log10_per_second": {"r²SCAN+rVV10": -26.6, "HSE06-D3(BJ)": -29.7, "rev-vdW-DF2": -23.3, "RPBE": -21.5, "ωB97M-V": -28.9}, "spread_in_decades": 6.4}, {"celsius": 250, "log10_per_second": {"r²SCAN+rVV10": -19.0, "HSE06-D3(BJ)": -21.5, "rev-vdW-DF2": -16.4, "RPBE": -14.9, "ωB97M-V": -20.9}, "spread_in_decades": 5.1}, {"celsius": 350, "log10_per_second": {"r²SCAN+rVV10": -13.8, "HSE06-D3(BJ)": -15.9, "rev-vdW-DF2": -11.6, "RPBE": -10.4, "ωB97M-V": -15.4}, "spread_in_decades": 4.3}]}]}, "states": {"about": "All of these are r²SCAN+rVV10's, unless a key names another method. An atom's number is its place in the cell, and a bonded neighbour is any atom within about 1.3 times the sum of the covalent radii, which at a saddle can be a mere contact. Energies count from the surface before the step, with any arriving gas far away. An imaginary wavenumber is from DFT's curvature along a direction that the optimiser's model gave, so its size is a lower limit. Stiff vibrations are the harmonic ones above 1300 cm⁻¹, of the atoms around the reacting bonds alone. A slab's gap and edges are those of the whole thin slab at its k-points, surface states and underside included, so they aren't the material's own. Where a molecule has no bound empty level, its LUMO is a state of its box. The dipole is the whole cell's, and is positive where its positive end is on top.", "in_order": [{"state": "the surface before the step", "is": "a minimum", "lengths_Å": {"O83–Hf84": 2.01}, "bonded_neighbours_Å": {"O83": "Hf84 2.01, Hf69 2.13, Hf64 2.43", "Hf84": "O68 2.01, O83 2.01, O54 2.02, O81 2.06, O78 2.22"}, "bader_charges_e": {"O83": -1.32, "Hf84": 2.67}, "gap_eV": {"r²SCAN+rVV10": 4.29, "HSE06-D3(BJ)": 5.35}, "band_edges_from_the_vacuum_eV": {"r²SCAN+rVV10": {"highest_filled": -7.09, "lowest_empty": -2.8}, "HSE06-D3(BJ)": {"highest_filled": -7.79, "lowest_empty": -2.43}}, "dipole_e_Å": -0.37}, {"state": "the arriving gas", "is": "a molecule of CF₄", "lengths_Å": {"C94–F97": 1.32}, "bonded_neighbours_Å": {"C94": "F98 1.32, F97 1.32, F96 1.32, F95 1.32", "F97": "C94 1.32"}, "bader_charges_e": {"C94": 2.66, "F97": -0.67}, "homo_lumo_gap_eV": {"r²SCAN+rVV10": 10.79, "HSE06-D3(BJ)": 11.87}}, {"state": "the adsorbed complex", "is": "a minimum off the path, the lowest that was found with the gas whole, which may lie at another site", "energy_eV": -0.5, "lengths_Å": {"C94–F97": 1.31, "F95–Hf84": 2.44, "C94–Hf84": 3.58}, "bonded_neighbours_Å": {"Hf84": "O68 2.00, O83 2.04, O54 2.05, O81 2.07, O78 2.21, F95 2.44", "C94": "F96 1.31, F98 1.31, F97 1.31, F95 1.38", "F95": "C94 1.38, Hf84 2.44", "F97": "C94 1.31"}, "bader_charges_e": {"Hf84": 2.7, "C94": 2.66, "F95": -0.68, "F97": -0.66, "sum over the atoms from the gas": -0.02}, "gap_eV": {"r²SCAN+rVV10": 4.37, "HSE06-D3(BJ)": 5.46}, "dipole_e_Å": -0.17, "other_bonds_since_the_reactants": "Hf84–F95 formed"}, {"state": "the path's start", "is": "a minimum", "energy_eV": -0.45, "lengths_Å": {"F97–Hf84": 2.4, "C94–O83": 3.13, "C94–F97": 1.39, "O83–Hf84": 2.05}}, {"state": "the saddle", "is": "a saddle", "energy_eV": 1.16, "lengths_Å": {"F97–Hf84": 2.02, "C94–O83": 2.39, "C94–F97": 2.04, "O83–Hf84": 2.16}, "angles_deg": {"C94–F97–Hf84": 118, "O83–Hf84–F97": 72, "F97–C94–O83": 67, "Hf84–O83–C94": 100}, "imaginary_wavenumber_per_cm": 270, "stiff_vibrations_per_cm": [1409, 1443], "bonded_neighbours_Å": {"O83": "Hf69 2.10, Hf84 2.16, Hf64 2.35", "Hf84": "O68 2.02, O81 2.04, O54 2.14, O83 2.16, O78 2.21, F97 2.02", "C94": "F95 1.27, F98 1.27, F96 1.27", "F97": "Hf84 2.02"}, "bader_charges_e": {"O83": -1.29, "Hf84": 2.74, "C94": 2.55, "F97": -0.67, "sum over the atoms from the gas": -0.04}, "gap_eV": {"r²SCAN+rVV10": 1.54, "HSE06-D3(BJ)": 2.54}, "dipole_e_Å": 0.18}, {"state": "the path's end", "is": "a minimum", "energy_eV": -2.18, "lengths_Å": {"F97–Hf84": 1.89, "C94–O83": 1.34, "C94–F97": 2.89, "O83–Hf84": 2.36}, "bonded_neighbours_Å": {"O83": "C94 1.34, Hf69 2.22, Hf84 2.36", "Hf84": "F97 1.89, O81 1.98, O68 2.03, O78 2.17, O54 2.30, O83 2.36", "C94": "F95 1.32, F98 1.34, F96 1.37, O83 1.34", "F97": "Hf84 1.89"}, "bader_charges_e": {"O83": -1.31, "Hf84": 2.73, "C94": 2.52, "F97": -0.69, "sum over the atoms from the gas": -0.18}, "gap_eV": {"r²SCAN+rVV10": 4.37, "HSE06-D3(BJ)": 5.48}, "dipole_e_Å": -0.68}]}, "structures": {"about": "Positions in Å of the reacting groups and the atoms that hold them, with the vacuum along +z. The minima and saddles are r²SCAN+rVV10's. The slab is periodic in its plane, so two bonded atoms may be printed a cell apart.", "the path's start": "O54 0.50 6.81 13.91; Hf64 2.32 10.18 14.91; O68 3.06 8.13 14.27; Hf69 -0.81 8.58 14.80; O78 0.87 4.96 15.84; O81 3.36 5.28 15.47; O83 0.98 8.49 15.91; Hf84 1.98 6.81 15.32; C94 1.92 7.48 18.72; F95 2.05 8.77 18.73; F96 0.66 7.11 18.59; F97 2.62 6.97 17.63; F98 2.45 6.93 19.78", "the saddle": "O54 0.47 6.84 13.95; Hf64 2.32 10.16 14.86; O68 3.04 8.13 14.27; Hf69 -0.83 8.56 14.77; O78 0.89 4.95 15.84; O81 3.39 5.24 15.41; O83 0.94 8.56 15.90; Hf84 2.05 6.78 15.40; C94 1.30 8.62 18.27; F95 0.86 9.78 18.02; F96 0.41 7.72 18.43; F97 2.49 7.26 17.31; F98 2.26 8.64 19.10", "the path's end": "O54 0.43 6.89 13.98; Hf64 2.41 10.25 14.77; O68 2.94 8.18 14.30; Hf69 -0.95 8.54 14.72; O78 0.94 4.95 15.83; O81 3.44 5.19 15.22; O83 0.72 8.41 16.17; Hf84 2.18 6.69 15.46; C94 0.33 8.43 17.46; F95 1.03 9.27 18.21; F96 -0.98 8.82 17.53; F97 2.92 7.17 17.14; F98 0.38 7.21 18.01"}, "notes_on_the_results": {"doubts": ["Another proposed path, which might be lower, came to nothing in DFT. It reacted in another way first."]}, "run_times": ["search for a molecule's low forms with the learned potential OrbMol-v2 (5 atoms): 15 s on 8 vCPUs (AMD EPYC).", "search for the step's paths with the learned potential PET-MAD and D3(BJ) (98 atoms): 3,417 s on 16 vCPUs (Intel Xeon).", "r²SCAN+rVV10 relaxation, with the learned potential PET-MAD choosing the steps, 8 runs (93 to 98 atoms): 51 to 252 s each on 16 vCPUs (AMD EPYC, Intel Xeon).", "r²SCAN+rVV10 single point, with a search for lower electronic states, 11 runs (93 to 98 atoms): 85 to 320 s each on 16 vCPUs (AMD EPYC, AMD EPYC 9755, Intel Xeon, Intel Xeon Platinum 8488C).", "r²SCAN+rVV10 relaxation of a molecule in the DFT code, with the learned potential PET-MAD choosing the steps (5 atoms): 14 s on 8 vCPUs (AMD EPYC).", "r²SCAN+rVV10 single point of a molecule in the DFT code, with a search for lower electronic states (5 atoms): 13 s on 8 vCPUs (AMD EPYC).", "r²SCAN+rVV10 search for saddles and their ends in the DFT code, with the learned potential PET-MAD choosing the steps (98 atoms): 2,717 s on 16 vCPUs (AMD EPYC).", "search for the lowest product with the learned potential PET-MAD and D3(BJ) (98 atoms): 299 s on 16 vCPUs (Intel Xeon).", "rev-vdW-DF2 single point, with a search for lower electronic states, 2 runs (93 to 98 atoms): 45 to 88 s each on 16 vCPUs (AMD EPYC).", "RPBE single point, with a search for lower electronic states, 2 runs (93 to 98 atoms): 34 to 80 s each on 16 vCPUs (AMD EPYC, AMD EPYC 9755).", "HSE06-D3(BJ) single point, with a search for lower electronic states (98 atoms): 19 s on one H100.", "ωB97M-V single point, with a search for lower electronic states (98 atoms): 52 s on one H100.", "rev-vdW-DF2 single point of a molecule in the DFT code, with a search for lower electronic states (5 atoms): 12 s on 8 vCPUs (AMD EPYC).", "RPBE single point of a molecule in the DFT code, with a search for lower electronic states (5 atoms): 7 s on 8 vCPUs (AMD EPYC).", "HSE06-D3(BJ) single point of a molecule in the DFT code, with a search for lower electronic states (5 atoms): 15 s on 8 vCPUs (AMD EPYC).", "ωB97M-V single point of a molecule in the DFT code, with a search for lower electronic states (5 atoms): 33 s on 8 vCPUs (AMD EPYC).", "HSE06-D3(BJ) single point, with a search for lower electronic states (93 atoms): 19 s on one H200.", "ωB97M-V single point, with a search for lower electronic states (93 atoms): 39 s on one H200.", "rev-vdW-DF2 single points on 3 structures in the DFT code, with a search for lower electronic states (98 atoms): 323 s on 16 vCPUs (AMD EPYC 9755).", "RPBE single points on 3 structures in the DFT code, with a search for lower electronic states (98 atoms): 252 s on 16 vCPUs (Intel Xeon).", "HSE06-D3(BJ) single points on 3 structures in the DFT code, with a search for lower electronic states (98 atoms): 56 s on one H100.", "ωB97M-V single points on 3 structures in the DFT code, with a search for lower electronic states (98 atoms): 134 s on one H100.", "r²SCAN+rVV10 force constants by finite differences in the DFT code, 4 runs (93 to 98 atoms): 964 to 1,783 s each on 16 vCPUs (AMD EPYC 9755, Intel Xeon).", "r²SCAN+rVV10 force constants by finite differences in the DFT code (5 atoms): 62 s on 8 vCPUs (AMD EPYC)."]}